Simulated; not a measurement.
{"formula": "HfAuGa", "space_group": "F-43m", "property": "Bader charges", "method": {"name": "r²SCAN, with Bader's analysis of the density", "program": "our DFT code", "known_error": "In our tests on over 100 crystals, our DFT code's and VASP's mean charges of an element differed by 0.01 e in the median, and by about 0.3 e at most, in perchlorates, where our DFT code's match a calculation with all the electrons."}, "notes": ["A Bader charge is not an oxidation state: in a salt it's usually smaller, and in an alloy it also counts how the atoms share the space.", "Our own script averages the atoms' charges, and gives any maximum of the density on a bond between two like atoms of a non-metal or metalloid to those atoms.", "The values leave out spin–orbit coupling.", "The remaining notes are on the crystal's structure and ground state.", "In an intermetallic compound, boride, carbide or silicide of a transition metal, the gap in r²SCAN can be too wide as well as too narrow.", "With spin–orbit coupling a gap in r²SCAN is usually too narrow, so it needn't be nearer the real one than the gap without."], "caution": "The crystal's structure or ground state is in some doubt; see the notes after the results.", "structure": {"cell": {"a": 6.225}, "sites": [["Hf", "4a", 0, 0, 0], ["Au", "4c", 0.25, 0.25, 0.25], ["Ga", "4b", 0.5, 0.5, 0.5]], "relaxed_in": "r²SCAN", "starting_structure": "a calculated one from the Alexandria database"}, "values": {"mean_charges_e": {"Hf": 1.83, "Au": -1.9, "Ga": 0.07}, "mean_basin_volumes_Å3": {"Hf": 14.9, "Au": 27.3, "Ga": 18.1}}, "ground_state": {"method": "r²SCAN", "program": "our DFT code", "energy_above_hull_meV_per_atom": 15, "magnetic_order": "none"}, "notes_on_the_results": {"notes": ["The remaining notes are on the crystal's structure and ground state.", "The crystal lies 15 meV per atom above another structure of this formula, one from our own calculations in space group P6_3mc."]}, "run_times": {"this_property": ["Our DFT code, r²SCAN single point with Bader charges (3 atoms, 9×9×9 k-mesh): 6 s on 4 vCPUs (AMD EPYC)."]}}